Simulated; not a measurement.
{"series": "Guests making the same hops into vacancies of amorphous Pd₇₈Cu₆Si₁₆, in which only the guest changes", "guest": "Tl", "host": "amorphous Pd₇₈Cu₆Si₁₆", "what": "One Tl atom on a site of Pd, hopping into a vacancy of that site's element beside it. A real glass needn't diffuse by vacancies, which can close up, above all when it's warm.", "method": "Plane-wave PAW DFT in our DFT code, in neutral cells at the host's own lattice, with a Gaussian smearing of 0.1 eV and no vibrational terms. r²SCAN relaxed the atoms to about 0.025 eV/Å, and ran climbing-image elastic bands to 0.06, at the one k-point (¼, ¼, ¼) and without the program's default test that a top has only one unstable direction. Its energies are single points with a search for lower electronic states, on a shifted 2×2×2 mesh, with a smooth cutoff centred on 510 eV, and are extrapolated to no smearing. PBEsol and RPBE have the same structures, scaled to the host's volume in that functional, with no relaxation or search of their own, so a very low barrier can come out negative. They start from r²SCAN's state, or for a foreign guest from V to Ni afresh, with a moment on it.", "search": "The learned potential PET-MAD-S 1.6 tried 24 random vacancies, each with up to three of its nearest like atoms. 19 stayed open at both ends of a hop with a barrier, and each took its easiest such hop. r²SCAN ran 12 of them for the host's own atom, and these are among those that it confirmed. So they aren't a fair sample of all its sites, and probably favour that atom over a guest. A guest starts from that atom's band. The potential also relaxed three bowed paths for it, and r²SCAN ran the lowest that went another way, if that was about as low. Other neighbours' hops, and the vacancy's way back round the guest, weren't tried.", "definitions": "The substitution energy is that of exchanging a host atom for the guest, with both elements as reservoirs. It and the binding count from any lower state to which the host relaxed once its atom was put back (host_settled_by_eV). A vacancy's formation energy is against its own element too. The binding is positive where the guest makes the vacancy cheaper to form. The barrier is the path's top over its start. The activation over the host's own atom is the guest's barrier, less that atom's on the same hop and less the binding. An element's reference is its crystal, relaxed in each functional: hexagonal close-packed Tl; face-centred cubic Pd (μB an atom: 0.4 in r²SCAN, 0.2 in PBEsol, 0.4 in RPBE, though the real metal is no magnet). A rate is (kT/h) exp(−barrier/kT), with that prefactor assumed, for a guest that is already at the start. It ignores the hop back, and so is no rate of diffusion. Neighbours lie within 0.45 Å of the sum of the two covalent radii. Charges and volumes are Bader's, and are null where the program warned of unstable basins at or beside the guest, and for Be, whose charges proved erratic. Moments are Hirshfeld's, and in a host that is otherwise no magnet a small one on the cell alone may be an artefact. atoms_near lists those within 3.6 Å of the guest, by their x, y and z from it in Å. band is at the one k-point, and gives each image's distance of the guest from its start in Å, and its energy in eV. Of the other bands, an unfinished one was usually stopped as too high, so its top is no saddle, and one to no well ends under 0.05 eV below its top. band's_warnings are the program's own codes. estimated_change_at_a_relaxed_volume_eV comes from the pressures and the bulk modulus, and isn't included in any value.", "lab_check": "This missed its check. In 16 cases in Pd–Cu–Si and Fe–Ni–B glasses, changes between guests in the main method's mean activation over the host's own atom were set against those in measured activation energies of diffusion (as tabulated by Faupel et al., Rev. Mod. Phys., 2003). They were off by a mean of 0.92 eV, or 105% of their measured size, and 20 of the 45 over 0.3 eV had the right sign. No barrier, binding, substitution energy or vacancy's energy was checked by itself.", "known_errors": "Sites differ, and one guest's barriers in one host scatter by a median 60% of their mean. A missed path leaves a barrier too high. Twice as many bowed paths from another seed moved 48 barriers by a mean of 0.000 eV (0.0% of their mean size). Going from the one k-point to the mesh moved 1309 barriers of voids and vacancies by a mean of 0.05 eV (5% of their mean size), and a 3×3×3 mesh then moved 16 voids' barriers by a mean of 0.02 eV (1% of their mean size). VASP's r²SCAN, on the same structures, differed from 23 barriers by a mean of 0.005 eV (0.5% of their mean size). The test of a top's order left 13 voids' barriers unchanged, 12 of them in metallic glasses. Three more, in trial cells of nitrides, gave no comparison, as the repeat found a lower start. No larger cell was tried.", "the_host": {"cells": "3 periodic cells with no surface, chosen from four or five for a low energy and no strong Bragg peak, though so small a cell can be partly ordered or demixed. Learned potentials quenched them from the melt (NEP89, under 1 GPa, at about 2 and 30 K/ps). The learned PET-MAD-S 1.6 annealed each briefly and kept whichever of 480 or more local disturbances, swaps of unlike atoms among them, lowered it, and r²SCAN relaxed it to about zero stress. Such a glass can still settle further, and a deposited film can be more porous, less pure or crystalline.", "atoms_in_a_cell": {"Cu": 6, "Pd": 78, "Si": 16}, "in_r²SCAN_without_spin": {"density_g_cm3": 10.33, "one_cell's_rough_bulk_modulus_GPa": 170, "states_at_the_Fermi_level_per_eV_and_atom": 0.42, "mean_Bader_charges_e": {"Cu": 0.23, "Pd": -0.25, "Si": 1.13}}}, "over_the_hops": {"on_Pd_sites": {"substitution_energy_eV": {"count": 4, "mean": {"r²SCAN": 0.58, "PBEsol": 0.56, "RPBE": 0.72}, "r²SCAN's_range": [0.38, 0.83], "r²SCAN's_standard_error": 0.09, "methods'_agreement_beyond_0.05_eV": {"on_each_member's_sign": {"agree": 4, "disagree": 0}, "on_each_pair's_order": {"agree": 5, "disagree": 0, "too_close_to_tell": 1}}}, "binding_to_the_vacancy_eV": {"count": 3, "mean": {"r²SCAN": 0.26, "PBEsol": 0.27, "RPBE": 0.26}, "r²SCAN's_range": [0.09, 0.42], "r²SCAN's_standard_error": 0.09, "methods'_agreement_beyond_0.05_eV": {"on_each_member's_sign": {"agree": 3, "disagree": 0}, "on_each_pair's_order": {"agree": 3, "disagree": 0}}}, "barrier_eV": {"count": 2, "mean": {"r²SCAN": 0.27, "PBEsol": 0.33, "RPBE": 0.22}, "r²SCAN's_range": [0.18, 0.35], "r²SCAN's_standard_error": 0.08, "methods'_agreement_beyond_0.05_eV": {"on_each_member's_sign": {"agree": 2, "disagree": 0}, "on_each_pair's_order": {"agree": 1, "disagree": 0}}}, "activation_over_the_host's_own_atom_eV": {"count": 2, "mean": {"r²SCAN": -0.33, "PBEsol": -0.35, "RPBE": -0.31}, "r²SCAN's_range": [-0.34, -0.32], "r²SCAN's_standard_error": 0.01, "methods'_agreement_beyond_0.05_eV": {"on_each_member's_sign": {"agree": 2, "disagree": 0}, "on_each_pair's_order": {"agree": 0, "disagree": 0, "too_close_to_tell": 1}}}}}, "hops": [{"hop": 1, "cell": 1, "between_sites_of": "Pd", "barrier_eV": {"r²SCAN": 0.18, "PBEsol": 0.27, "RPBE": 0.15}, "end_over_start_eV": {"r²SCAN": -0.05, "PBEsol": 0.02, "RPBE": -0.05}, "substitution_energy_eV": {"r²SCAN": 0.55, "PBEsol": 0.55, "RPBE": 0.68}, "binding_to_the_vacancy_eV": {"r²SCAN": 0.27, "PBEsol": 0.28, "RPBE": 0.26}, "activation_over_the_host's_own_atom_eV": {"r²SCAN": -0.34, "PBEsol": -0.38, "RPBE": -0.33}, "barrier_of_the_host's_own_atom_eV": {"r²SCAN": 0.26, "PBEsol": 0.37, "RPBE": 0.22}, "vacancy's_formation_energy_with_no_guest_eV": {"r²SCAN": 0.85, "PBEsol": 0.96, "RPBE": 0.75}, "log10_of_the_hop's_rate_per_s": {"100 °C": {"r²SCAN": 10.4, "PBEsol": 9.3, "RPBE": 10.8, "spread": 1.5}, "400 °C": {"r²SCAN": 11.8, "PBEsol": 11.1, "RPBE": 12.0, "spread": 0.9}}, "in_r²SCAN": {"with_no_vacancy": {"distance_from_the_site_Å": 0.1, "neighbours": {"Pd": {"count": 9, "shortest_Å": 2.68, "mean_Å": 2.79}, "Si": {"count": 2, "shortest_Å": 2.79, "mean_Å": 2.87}}, "charge_e": 0.43, "volume_Å³": 17.1, "moment_μB": 0.0}, "at_the_start": {"neighbours": {"Pd": {"count": 10, "shortest_Å": 2.64, "mean_Å": 2.91}, "Si": {"count": 1, "shortest_Å": 2.84, "mean_Å": 2.84}}, "charge_e": 0.43, "volume_Å³": 18.5, "moment_μB": 0.0, "atoms_near": "Pd -2.37 -1.17 0.07; Pd 2.55 -0.64 -0.46; Pd 0.43 -2.61 -0.60; Pd 1.72 2.17 0.15; Pd -2.03 1.12 1.54; Si 0.13 1.84 2.16; Pd 0.93 -0.84 -2.73; Pd -1.63 2.26 -1.17; Si -1.04 0.64 -2.80; Pd 2.12 0.42 2.19; Pd 0.85 1.92 -2.43; Pd 1.40 -2.14 1.99"}, "at_the_top": {"neighbours": {"Pd": {"count": 8, "shortest_Å": 2.61, "mean_Å": 2.78}, "Si": {"count": 1, "shortest_Å": 2.79, "mean_Å": 2.79}}, "charge_e": 0.43, "volume_Å³": 18.4, "moment_μB": 0.0, "atoms_near": "Pd -2.40 -0.59 -0.83; Pd 2.47 -0.30 -1.00; Pd 0.51 -2.47 -1.05; Pd -2.08 1.51 1.01; Pd 1.47 -1.80 1.52; Si 0.09 2.27 1.62; Pd 2.12 0.77 1.72; Pd 1.52 2.41 -0.39; Pd -1.36 -2.55 0.77; Si -1.19 0.75 -2.99; Pd 0.77 -0.66 -3.20; Pd -1.73 2.58 -1.66"}, "moving_most_across_the_top": "the guest", "at_the_end": {"neighbours": {"Pd": {"count": 10, "shortest_Å": 2.63, "mean_Å": 2.83}, "Si": {"count": 1, "shortest_Å": 2.79, "mean_Å": 2.79}}, "charge_e": 0.37, "volume_Å³": 18.0, "moment_μB": 0.0}, "jump_Å": 2.17, "neighbours_left_behind": 5, "other_atoms_that_moved_over_1_Å": [], "band": [[0.0, 0.0], [0.2, 0.02], [0.5, 0.07], [0.7, 0.11], [1.1, 0.11], [1.9, -0.02], [2.2, -0.08]], "moved_with_spin": false, "rise_in_the_cell's_pressure_from_start_to_top_GPa": 0.19, "estimated_change_at_a_relaxed_volume_eV": {"barrier": 0.0}}}, {"hop": 2, "cell": 1, "between_sites_of": "Pd", "barrier_eV": {"r²SCAN": 0.35, "PBEsol": 0.4, "RPBE": 0.29}, "end_over_start_eV": {"r²SCAN": -0.08, "PBEsol": -0.09, "RPBE": -0.06}, "substitution_energy_eV": {"r²SCAN": 0.58, "PBEsol": 0.55, "RPBE": 0.74}, "binding_to_the_vacancy_eV": {"r²SCAN": 0.42, "PBEsol": 0.41, "RPBE": 0.4}, "activation_over_the_host's_own_atom_eV": {"r²SCAN": -0.32, "PBEsol": -0.33, "RPBE": -0.29}, "barrier_of_the_host's_own_atom_eV": {"r²SCAN": 0.25, "PBEsol": 0.32, "RPBE": 0.18}, "vacancy's_formation_energy_with_no_guest_eV": {"r²SCAN": 1.24, "PBEsol": 1.41, "RPBE": 1.12}, "log10_of_the_hop's_rate_per_s": {"100 °C": {"r²SCAN": 8.2, "PBEsol": 7.5, "RPBE": 8.9, "spread": 1.4}, "400 °C": {"r²SCAN": 10.6, "PBEsol": 10.1, "RPBE": 10.9, "spread": 0.8}}, "in_r²SCAN": {"with_no_vacancy": {"distance_from_the_site_Å": 0.2, "neighbours": {"Pd": {"count": 10, "shortest_Å": 2.67, "mean_Å": 2.85}}, "charge_e": 0.43, "volume_Å³": 17.3, "moment_μB": 0.0}, "at_the_start": {"neighbours": {"Pd": {"count": 8, "shortest_Å": 2.62, "mean_Å": 2.78}, "Si": {"count": 1, "shortest_Å": 2.95, "mean_Å": 2.95}}, "charge_e": 0.44, "volume_Å³": 18.2, "moment_μB": 0.0, "atoms_near": "Pd -2.48 -0.62 -0.58; Pd -0.88 -1.49 2.07; Pd 2.06 -0.70 -1.65; Pd 1.34 0.23 2.40; Pd 2.24 1.62 -0.17; Pd -1.94 1.72 1.03; Pd 0.34 1.80 -2.16; Si 2.79 -0.66 0.66; Pd -0.71 -1.19 -2.66; Si -1.92 1.16 -2.30; Cu -1.44 -2.92 -0.13; Si 0.00 2.45 2.29; Pd 1.77 -2.51 1.83"}, "at_the_top": {"neighbours": {"Cu": {"count": 1, "shortest_Å": 2.79, "mean_Å": 2.79}, "Pd": {"count": 6, "shortest_Å": 2.58, "mean_Å": 2.76}, "Si": {"count": 1, "shortest_Å": 2.9, "mean_Å": 2.9}}, "charge_e": 0.42, "volume_Å³": 19.0, "moment_μB": 0.0, "atoms_near": "Pd -1.23 -0.12 2.27; Pd 2.00 0.65 -1.63; Pd -2.57 0.64 -0.42; Cu -1.96 -1.99 -0.03; Pd -0.83 0.20 -2.66; Pd 1.68 -1.19 1.92; Si 2.68 0.82 0.76; Pd 1.04 1.54 2.36; Si 1.11 -1.41 -2.43; Pd 2.67 -1.97 -0.68; Pd -0.83 -2.65 -2.15; Pd 1.99 2.93 -0.07"}, "moving_most_across_the_top": "the guest", "at_the_end": {"neighbours": {"Cu": {"count": 1, "shortest_Å": 2.76, "mean_Å": 2.76}, "Pd": {"count": 9, "shortest_Å": 2.66, "mean_Å": 2.86}, "Si": {"count": 1, "shortest_Å": 2.88, "mean_Å": 2.88}}, "charge_e": 0.42, "volume_Å³": 18.4, "moment_μB": 0.0}, "jump_Å": 2.22, "neighbours_left_behind": 5, "other_atoms_that_moved_over_1_Å": ["Cu 1.2"], "band": [[0.0, 0.0], [0.2, 0.02], [0.6, 0.18], [1.0, 0.31], [1.3, 0.36], [1.9, 0.24], [2.1, 0.1], [2.2, 0.03]], "moved_with_spin": false, "rise_in_the_cell's_pressure_from_start_to_top_GPa": 0.18, "estimated_change_at_a_relaxed_volume_eV": {"barrier": 0.0}}}, {"hop": 3, "cell": 3, "between_sites_of": "Pd", "no_barrier": "From both sites the guest relaxed to within 1 Å of one place, so it makes no hop between them.", "no_binding": "The guest's places with and without the vacancy are 2.3 Å apart, so the difference between two sites would count as binding.", "doubts": ["At the start, the guest lies over 1 Å from its place in the hop of the host's own atom."], "substitution_energy_eV": {"r²SCAN": 0.83, "PBEsol": 0.81, "RPBE": 0.94}, "barrier_of_the_host's_own_atom_eV": {"r²SCAN": 0.39, "PBEsol": 0.37, "RPBE": 0.39}, "vacancy's_formation_energy_with_no_guest_eV": {"r²SCAN": 1.16, "PBEsol": 1.4, "RPBE": 1.01}, "in_r²SCAN": {"with_no_vacancy": {"distance_from_the_site_Å": 0.2, "neighbours": {"Pd": {"count": 11, "shortest_Å": 2.71, "mean_Å": 2.96}, "Si": {"count": 2, "shortest_Å": 2.75, "mean_Å": 2.82}}, "charge_e": 0.38, "volume_Å³": 17.9, "moment_μB": 0.0}, "at_the_start": {"neighbours": {"Cu": {"count": 2, "shortest_Å": 2.89, "mean_Å": 2.99}, "Pd": {"count": 9, "shortest_Å": 2.68, "mean_Å": 2.88}}, "charge_e": 0.42, "volume_Å³": 19.3, "moment_μB": 0.0, "atoms_near": "Pd -1.03 1.98 1.50; Pd 1.08 -2.37 0.80; Pd 1.57 2.32 0.25; Pd 2.24 -0.26 -1.69; Pd -1.65 -2.31 -0.14; Pd 0.10 -1.95 -2.11; Pd 0.35 1.91 -2.14; Cu -1.95 1.95 -0.86; Pd -2.60 -0.42 1.55; Cu -1.40 0.04 -2.76; Pd 3.11 0.10 0.82; Si -0.93 -2.45 2.20; Pd -3.40 -0.27 -1.10"}}}, {"hop": 4, "cell": 3, "between_sites_of": "Pd", "no_barrier": "From both sites the guest relaxed to within 1 Å of one place, so it makes no hop between them.", "substitution_energy_eV": {"r²SCAN": 0.38, "PBEsol": 0.34, "RPBE": 0.51}, "binding_to_the_vacancy_eV": {"r²SCAN": 0.09, "PBEsol": 0.11, "RPBE": 0.11}, "barrier_of_the_host's_own_atom_eV": {"r²SCAN": 0.4, "PBEsol": 0.43, "RPBE": 0.32}, "vacancy's_formation_energy_with_no_guest_eV": {"r²SCAN": 1.15, "PBEsol": 1.27, "RPBE": 1.01}, "in_r²SCAN": {"with_no_vacancy": {"distance_from_the_site_Å": 0.3, "neighbours": {"Cu": {"count": 2, "shortest_Å": 2.64, "mean_Å": 2.72}, "Pd": {"count": 8, "shortest_Å": 2.7, "mean_Å": 2.9}, "Si": {"count": 1, "shortest_Å": 2.89, "mean_Å": 2.89}}, "charge_e": 0.35, "volume_Å³": 18.4, "moment_μB": 0.0}, "at_the_start": {"neighbours": {"Cu": {"count": 1, "shortest_Å": 2.93, "mean_Å": 2.93}, "Pd": {"count": 8, "shortest_Å": 2.76, "mean_Å": 2.93}, "Si": {"count": 1, "shortest_Å": 2.75, "mean_Å": 2.75}}, "charge_e": 0.33, "volume_Å³": 20.5, "moment_μB": 0.0, "atoms_near": "Si -1.66 1.15 -1.87; Pd 2.65 -0.75 0.22; Pd -2.35 -0.28 1.47; Pd 1.29 -0.34 2.56; Pd -0.41 -2.39 1.61; Pd 1.89 1.86 1.21; Cu 0.29 -1.74 -2.34; Pd -2.05 -2.01 -0.68; Pd 1.15 2.36 -1.41; Cu 1.38 -2.92 -0.30; Pd 2.26 0.07 -2.33; Si -1.00 -0.68 3.36"}}}], "run_times": ["r²SCAN relaxations and elastic bands in our DFT code, for a hop into a vacancy, 6 runs (99 atoms): 19 to 28 s each on one H200.", "searches for lower electronic states, and single points in r²SCAN, PBEsol and RPBE, in our DFT code, 12 runs (99 to 100 atoms): 33 to 95 s each on one H200.", "a search for paths on the learned potential PET-MAD-S 1.6, 4 runs (99 atoms): 43 to 408 s each on 4 vCPUs (AMD EPYC, Intel Xeon).", "r²SCAN relaxations in our DFT code, of a guest on the host's site, 4 runs (100 atoms): 15 to 19 s each on one H200.", "r²SCAN relaxations and elastic bands in our DFT code, for a hop into a vacancy, 2 runs (99 atoms): 30 to 39 s each on one H100.", "r²SCAN relaxation of an element's crystal in our DFT code, 2 runs (1 to 2 atoms): 9 to 10 s each on 8 vCPUs (AMD EPYC).", "PBEsol relaxation of an element's crystal in our DFT code, 2 runs (1 to 2 atoms): 9 s each on 8 vCPUs (AMD EPYC).", "RPBE relaxation of an element's crystal in our DFT code, 2 runs (1 to 2 atoms): 8 to 9 s each on 8 vCPUs (AMD EPYC).", "searches for lower electronic states, and single points in r²SCAN, PBEsol and RPBE, in our DFT code, 3 runs (100 atoms): 29 to 38 s each on one H100."]}